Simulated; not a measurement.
{"formula": "SrGeIrO5", "space_group": "C2/c", "property": "electric field gradients and quadrupole couplings", "method": {"name": "r²SCAN", "program": "our DFT code", "known_error": "In our tests on 74 crystals, none a known magnet or with a U, 83 quadrupole couplings lay typically 10% from the measured ones, but small ones can be far off, and in four salts with nearly degenerate d orbitals Fe's Mössbauer splittings were mostly 1.6 to 3 times too large."}, "notes": ["The gradients are for atoms at rest. Vzz is the tensor's principal value of largest size. A coupling is the size of eQVzz/h, for the isotope's tabulated quadrupole moment Q (Stone, IAEA, INDC(NDS)-0833, 2021). A site's number counts its element's sites in the structure's order. The gradients are calculated with harder PAW data than usual, which can change the gradients at elements other than Ir by about a tenth.", "Spin–orbit coupling is left out, which can move the gradients at and beside Ir. In our tests it moved some heavy elements' by next to nothing, and Bi's in Bi₂Se₃ by over half.", "The gradient at Ir is less sure than the known error says. In our repeats of gradients over 0.3 × 10²¹ V/m² that passed our other checks, our DFT code's and VASP's sizes differed by over a quarter at 17 of 48 sites of Ni and 12 of 44 of Ir, against 4% of all others.", "The gradients are those of the magnetic state, whose order, uneven filling of the orbitals or slight distortion can give a site a gradient or an asymmetry that the structure's symmetry forbids. Where it makes a site's atoms differ, the largest is given. An NQR line leaves out the hyperfine field of that order, which would split it.", "The remaining notes are on the crystal's structure and ground state.", "Without a U, r²SCAN can turn an insulating oxide or halide with moments into a metal.", "r²SCAN can give a metal moments that are too large, or that the real one lacks, and can choose the wrong order."], "caution": "Some of these results are doubtful; see the notes after them.", "values": {"sites": {"Sr": {"Vzz_1e21_V_per_m2": 10.4, "asymmetry": 0.06, "isotope": "87Sr", "quadrupole_coupling_size_MHz": 77.0, "highest_NQR_line_MHz": 12.8}, "Ge": {"Vzz_1e21_V_per_m2": 2.22, "asymmetry": 0.26, "isotope": "73Ge", "quadrupole_coupling_size_MHz": 10.5, "highest_NQR_line_MHz": 1.74}, "O1": {"Vzz_1e21_V_per_m2": -7.31, "asymmetry": 0.89, "isotope": "17O", "quadrupole_coupling_size_MHz": 4.52, "highest_NQR_line_MHz": 1.22}, "O2": {"Vzz_1e21_V_per_m2": 10.9, "asymmetry": 0.72, "isotope": "17O", "quadrupole_coupling_size_MHz": 6.73, "highest_NQR_line_MHz": 1.87}, "O3": {"Vzz_1e21_V_per_m2": 12.4, "asymmetry": 0.58, "isotope": "17O", "quadrupole_coupling_size_MHz": 7.66, "highest_NQR_line_MHz": 2.17}}}, "structure": {"cell": {"a": 6.811, "b": 9.246, "c": 7.172, "beta": 114.92}, "sites": [["Sr", "4e", 0, 0.3399, 0.25], ["Ge", "4e", 0, 0.6929, 0.25], ["Ir", "4a", 0, 0, 0], ["O", "4e", 0, 0.0716, 0.25], ["O", "8f", 0.1052, 0.2057, 0.6065], ["O", "8f", 0.1902, 0.4269, 0.9287]], "relaxed_in": "r²SCAN", "starting_structure": "a calculated one from the Alexandria database"}, "ground_state": {"method": "r²SCAN", "program": "our DFT code", "energy_above_hull_meV_per_atom": 57, "magnetic_order": "ferromagnetic", "kind_of_order_is_decided_in_this_method": false}, "notes_on_the_results": {"notes": ["At Ir, a coarser mesh of k-points changes the gradient by 13%.", "By Löwdin's projections, Ir's d orbitals hold 7.02 electrons, and dxy + dx²−y² − (dxz + dyz)/2 − dz² is +0.07, with z along the axis of Vzz. These counts move charge from anions to cations, so they compare only between sites with like neighbours, and to about 0.03 electron. A positive imbalance makes Vzz more positive, but uneven p orbitals, which aren't counted, often outweigh it.", "At Sr, Ge, O1, O2 and O3, a coarser mesh of k-points may change the gradient by up to a quarter, or by 0.04 × 10²¹ V/m² where it is small.", "Where the asymmetry is near 1, Vzz's sign and axis say little.", "The remaining notes are on the crystal's structure and ground state.", "The magnetic order is undecided, since the lowest states are too close to rank with confidence.", "Spin–orbit coupling takes the ground state's density of states at the Fermi level from 0.29 to 0.14 per eV per atom."]}, "run_times": {"this_property": ["Our DFT code, r²SCAN single point with electric field gradients, 2 runs (16 atoms, spin-polarised, 800 eV cutoff): 1.9 min (504 k-points) and 4.2 min (1,089 k-points) on 16 vCPUs (AMD EPYC).", "Our DFT code, r²SCAN single point (16 atoms, 504 k-points, spin-polarised): 66 s on 16 vCPUs (AMD EPYC).", "Together these used 1.9 vCPU-hours."]}}